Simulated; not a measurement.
{"formula": "BaCuSF", "space_group": "P4/nmm", "property": "point defect", "of": {"defect": "K on Ba's site"}, "method": {"name": "r²SCAN supercell at one k-point, searched from several starting structures in PBEsol, corrected for its size, and set against HSE06's band edges", "program": "VASP 6.6.1, with our DFT code for the band edges and the permittivity, and pydefect 0.10.1 for the correction", "known_error": "Twenty-four acceptors' levels were 0.26 eV from measured ones on average, and mostly too deep; formation energies were 0.5 eV off for Schottky and Frenkel pairs, nearly all in halides, and a like calculation of neutral oxygen vacancies was 0.8 eV off."}, "notes": ["Charges from +1 to −1 were calculated, in a supercell of 64 atoms whose images lie 11.6 Å apart. There, at one mean-value k-point, away from Γ, VASP relaxed eight defect structures with PBEsol, and then, with r²SCAN, the best at each charge that the defect held. A relaxation stops, often at its first step in the second functional, once it is predicted to gain under 4 meV more in the first or 8 meV in the second, and that gain is counted. One that runs out of steps may have up to 50 meV left. The size correction (after Kumagai and Oba) uses a static permittivity of 12.2 to 14.0 by axis.", "Only the nearest neighbours are listed, so longer bonds may be left out.", "The remaining notes are on the crystal's structure and ground state.", "r²SCAN puts Cu's and Ag's filled d levels too high, so such a compound's gap is typically 0.6 to 1.1 eV too narrow, and can close."], "caution": "Some of these results are doubtful; see the notes after them.", "values": {"stable_charges": null, "transition_levels": null, "formation_energy_with_fermi_level_at_valence_band_top_eV": null, "formation_energy_with_fermi_level_in_mid_gap_eV": null}, "structure": {"origin_choice": 2, "cell": {"a": 4.092, "c": 9.071}, "sites": [["Ba", "2c", 0.25, 0.25, 0.3209], ["Cu", "2a", 0.75, 0.25, 0], ["S", "2c", 0.25, 0.25, 0.8568], ["F", "2b", 0.75, 0.25, 0.5]], "relaxed_in": "r²SCAN", "starting_structure": "a calculated one from the Materials Project"}, "ground_state": {"method": "r²SCAN", "program": "our DFT code", "energy_above_hull_meV_per_atom": 0, "magnetic_order": "none"}, "notes_on_the_results": {"notes": ["The band edges are HSE06's, by our DFT code, 2.8 eV apart. Aligned by the mean electrostatic potential, HSE06's valence-band top lies 0.70 eV below r²SCAN's, and its conduction-band bottom 0.18 eV above r²SCAN's, whose gap is 1.87 eV with the supercell's settings. Unless it is said below, a deep level stays put while those edges move, so its depth changes by that edge's shift.", "The defect's levels aren't settled, since at a charge of +1 a run didn't finish or didn't settle.", "The study goes on without counting those runs of the defect, so none of the numbers below is settled. That leaves no calculated state at a charge of +1, though one there may be stable. It may lie far lower, so any formation energy below may be far too high, and any charge beyond those that were calculated is a guess. As the Fermi level rises through the gap, the defect's charge goes from 0 to −1. (0/−1) is shallow: no deeper state of its hole was found, and a hydrogen-like model with a calculated band mass of 1.5 free-electron masses binds it by roughly 0.12 eV.", "At a charge of −1, it has 4 F at 2.63 Å and 4 S at 3.37 Å, where Ba had 4 F at 2.61 Å and 4 S at 3.31 Å.", "Formation energy, not settled: −0.41 eV with the Fermi level in mid-gap (0.85 eV at the valence-band top and −1.79 eV at the conduction-band bottom), under the conditions of growth that favour the defect most, with chemical potentials, counted from the elements at 0 K, of −1.79 eV for K and −4.00 eV for Ba, in equilibrium with solid BaF₂ from the Materials Project and solid KCu₂S₂ from the Materials Project. Where the energy is below zero, the defect would form until it had moved the Fermi level.", "At a charge of +1 at least one starting structure didn't settle, or rearranged the whole cell, and is left out."]}, "run_times": {"this_property": ["Our DFT code, r²SCAN single point (8 atoms, 64 k-points): 16 s on 4 vCPUs (AMD EPYC 7R43).", "Our DFT code, HSE06 single point (8 atoms, 64 k-points): 10 s on 16 vCPUs (AMD EPYC).", "Our DFT code, r²SCAN single point with band energies (8 atoms, 128 k-points, bands at 4 k-points): 4 s on 4 vCPUs (AMD EPYC 9R45).", "Our DFT code, r²SCAN DFPT Γ-point phonons, permittivity and Born charges with their ground state (8 atoms, 100 k-points, further k-points of its own for the field's response): 63 s on 4 vCPUs (Intel Xeon 6975P-C).", "pydefect, finite-size charge corrections, 6 runs: 2 to 3 s each on 4 vCPUs (AMD EPYC), summing to 16 s.", "Its runs, timed or not, include those on the perfect crystal, and any on an element, but not those behind its hull of competing phases."]}}